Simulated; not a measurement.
{"formula": "InGaF4", "space_group": "Cmcm", "property": "electronic permittivity and Born charges", "method": {"name": "HSE06 perturbation theory, with the ions held, on the structure from r²SCAN", "program": "dft", "known_error": "In our tests of HSE06 on 19 crystals without moments, the electronic permittivity was typically 2% from the measured one, and at worst 35% too low."}, "notes": ["The indices and the reflectance, at normal incidence, hold well below the gap and above the vibrations, and the polarisability is by Clausius and Mossotti's relation. A single permittivity is a mean over directions, and the single index and the reflectance follow from the mean electronic permittivity. The principal indices are listed lowest first, and the birefringence is their spread.", "Tensors have x along a and y in the plane of a and b, and a Born tensor is that of the atom at its site's listed position, with a row for each direction of the field. An element's sites are numbered in the structure's order.", "The structure's stability wasn't tested in HSE06.", "The remaining notes are on the crystal's structure and ground state.", "The gap of a halide in r²SCAN is typically 25 to 35% too narrow, by our tests."], "caution": "Some of these results are doubtful; see the notes after them.", "values": {"electronic_permittivity": 2.89, "refractive_index": 1.7, "principal_refractive_indices": [1.632, 1.682, 1.78], "birefringence": 0.148, "reflectance_below_the_gap": 0.067, "electronic_polarisability_Å3_per_formula_unit": 8.72, "electronic_permittivity_tensor": [[3.17, 0, 0], [0, 2.66, 0], [0, 0, 2.83]], "born_charges_e": [{"site": "In", "mean": 1.77, "tensor": [[1.86, 0, 0], [0, 1.52, 0], [0, 0, 1.93]]}, {"site": "Ga", "mean": 3.38, "tensor": [[3.24, 0, 0], [0, 3.59, -0.08], [0, -0.17, 3.31]]}, {"site": "F1", "mean": -1.22, "tensor": [[-2.01, 0, 0], [0, -0.93, 0.1], [0, 0.13, -0.74]]}, {"site": "F2", "mean": -1.22, "tensor": [[-0.65, 0, 0], [0, -1.11, 0], [0, 0, -1.9]]}, {"site": "F3", "mean": -1.35, "tensor": [[-1.22, 0, 0], [0, -1.54, -0.18], [0, -0.26, -1.3]]}]}, "structure": {"cell": {"a": 3.829, "b": 13.172, "c": 7.503}, "sites": [["In", "4c", 0, 0.2729, 0.25], ["Ga", "4a", 0, 0, 0], ["F", "4b", 0, 0.5, 0], ["F", "4c", 0, 0.0336, 0.25], ["F", "8f", 0, 0.1372, 0.5527]], "relaxed_in": "r²SCAN", "starting_structure": "a calculated one, made by putting other elements into a structure from the Materials Project or the Crystallography Open Database and relaxing it with the learned potential PET-OMat"}, "ground_state": {"method": "r²SCAN", "program": "dft", "energy_above_hull_meV_per_atom": 29, "magnetic_order": "none"}, "notes_on_the_results": {"notes": ["Those differ slightly, which adds to the error of any difference between the runs, and can by itself fail a check.", "The field's first k-mesh was too coarse, so HSE06's response is from a finer one.", "The remaining notes are on the crystal's structure and ground state.", "The crystal lies 29 meV per atom above another structure of this formula, one from OQMD in space group C2/c."]}, "run_times": {"this_property": ["HSE06 single point (12 atoms, 16 k-points): 10 s on 16 vCPUs (AMD EPYC).", "HSE06 DFPT permittivity and Born charges with their ground state (12 atoms, 16 k-points): 5.7 min on 16 vCPUs (AMD EPYC).", "HSE06 DFPT permittivity and Born charges with their ground state (12 atoms, 48 k-points, further k-points of its own for the field's response): 85 s on 16 vCPUs (AMD EPYC).", "Together these used 1.9 vCPU-hours."]}}